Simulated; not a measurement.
{"formula": "CsRu(SO4)2", "space_group": "R-3", "property": "magnetic ground state among collinear orders", "method": {"name": "r²SCAN", "program": "our DFT code", "known_error": "On insulators without a U in our tests, it told rightly whether a magnet has a net moment or is an antiferromagnet in 124 of 135, missed measured ordered moments by 0.4 μB on average, and gave an order to 9 of 22 that really have none. Its competing phases and elements may have used any of our builds. Put on one zero, their energies agreed within 0.13 meV per atom in nine of ten, but about one magnetic run in fifty ended in another state."}, "notes": ["The moments are spins alone, and a site's is that within a sphere whose radius is about 0.4 of its atom's shortest bond. That holds only a third to three quarters of a 4d or 5d ion's spin.", "The nearest spins form triangles, whose three spins can't all be opposed. So a non-collinear order, which this search leaves out, may be lower."], "caution": "Some of these results are doubtful; see the notes after them.", "values": {"magnetic_order": "antiferromagnetic", "kind_of_order_is_decided_in_this_method": false, "net_moment_μB_per_formula_unit": 0.0, "site_moments_μB": {"Ru": [0.64, -0.64]}, "list_of_orders": [{"order": "the ground state's order (spins opposed in 2/3 of the Ru–Ru pairs at 4.82 Å and 1/3 at 9.38 Å)", "energy_meV_per_magnetic_atom": -0.8}, {"order": "spins opposed in 2/3 of the Ru–Ru pairs at 4.82 Å and 2/3 at 9.38 Å", "energy_meV_per_magnetic_atom": -0.8}, {"order": "spins opposed in none of the Ru–Ru pairs at 4.82 Å and all at 9.38 Å", "energy_meV_per_magnetic_atom": 0.0}, {"order": "parallel spins", "energy_meV_per_magnetic_atom": 0}]}, "structure": {"cell": {"a": 4.823, "c": 26.858}, "sites": [["Cs", "3a", 0, 0, 0], ["Ru", "3b", 0, 0, 0.5], ["S", "6c", 0, 0, 0.2298], ["O", "6c", 0, 0, 0.284], ["O", "18f", 0.0192, 0.3019, 0.2117]], "relaxed_in": "r²SCAN", "starting_structure": "a calculated one, made by putting other elements into a structure from the Materials Project or the Crystallography Open Database and relaxing it with the learned potential PET-OMat"}, "ground_state": {"method": "r²SCAN", "program": "our DFT code", "energy_above_hull_meV_per_atom": 0}, "repeats": [{"of": "relaxation and ground state", "report": ["VASP relaxed CsRu(SO₄)₂ again in r²SCAN, from our DFT code's structure but with its own starting spins, with VASP's own PAW files and energies of the elements. Our DFT code's values are in brackets.", "It has space group R-3, with a = 4.818 Å (4.823 Å), c = 26.903 Å (26.858 Å), and no atom shifted by more than 0.009 Å within the cell.", "Formation energy: −1.504 eV per atom (−1.504).", "Volume: 15.03 Å³ per atom (15.03).", "Gap: 0.85 eV (0.97).", "Net moment: 1.00 μB per formula unit (0.00).", "Largest site moment: 0.64 μB (0.64).", "Magnetism: undecided, since the lowest states are too close to rank with confidence. One has opposed spins and no net moment, and the results here are for another, which is ferromagnetic, with a net moment of 1.00 μB per formula unit (μ₀M = 0.065 T). The moments within atomic spheres, whose radii are about 0.4 of each atom's shortest bond and so grow with it, are Ru 0.64 μB.", "This is the lowest state found from five collinear starts. On the structure relaxed from parallel spins, rougher runs with fewer k-points give the states these energies in meV per Ru, by the share of Ru–Ru pairs that are opposed: parallel, 0; none at 4.82 Å and all at 9.39 Å, +0.3; 2/3 at 4.82 Å and 2/3 at 9.39 Å, +1.2; 2/3 at 4.82 Å and 1/3 at 9.39 Å, +2.3. With the full k-points, and relaxed only where that promised a gain, the best other state lies within 0.1 meV per Ru of it. In the rougher runs, an opposed order at +2.3 meV per Ru has a gap in r²SCAN that is 0.13 eV wider than parallel spins'. The list leaves out the state without moments, which lies at +431."], "run_times": {"this_calculation": ["VASP, r²SCAN single point, 5 runs (12 atoms, light settings): from 76 s (98 k-points) to 5.7 min (128 k-points, spin-polarised) on 4 vCPUs, summing to 16 min.", "VASP, r²SCAN single point, 7 runs (spin-polarised): from 2.0 min (12 atoms, 108 k-points) to 13 min (24 atoms, 64 k-points, light settings) on 16 vCPUs (AMD EPYC), summing to 41 min.", "The learned potential PET-OMat, finite-difference Hessian to precondition DFT's relaxation (12 atoms): 7 s on 4 vCPUs (Intel Xeon).", "VASP, r²SCAN relaxation (12 atoms, 50 k-points, spin-polarised, 3 steps): 5.9 min on 16 vCPUs (AMD EPYC).", "VASP, r²SCAN single point with band energies (12 atoms, 196 k-points, bands at 209 k-points, spin-polarised): 9.4 min on 16 vCPUs (AMD EPYC).", "Together these used 16 vCPU-hours."]}}], "notes_on_the_results": {"notes": ["By their coarse meshes of k-points, the list's energies can be several meV off.", "The lowest orders that were compared lie within 1 meV per magnetic atom of each other, so in this method the crystal would order only below about 10 K, if at all, unless other pairs of spins couple more strongly.", "The magnetic order is undecided, since the lowest states are too close to rank with confidence. One of them has a net moment of 1.0 μB per formula unit, and the values are for another. Spins are opposed in 2/3 of the Ru–Ru pairs at 4.82 Å. The spins form alternating (101) layers, 4.1 Å apart.", "This is the lowest state found from five collinear starts. The list's distances and energies, per Ru, are from rougher runs with fewer k-points, on the structure relaxed from parallel spins. With the full k-points, and relaxed only where that promised a gain, this state lies 0.8 meV per Ru below parallel spins. Relaxing this order promised next to no gain, so its structure is the one to which the parallel start relaxed. The gap depends on the order: in r²SCAN and on the same k-points, another state, with a net moment of 1.0 μB per formula unit, has a gap that is 0.13 eV narrower. The list leaves out the state without moments, which lies at +428.", "Without a U, the gap in r²SCAN of a compound with moments on an open d shell can be several times too narrow.", "The ground state leaves out spin–orbit coupling, which is strong on Ru, and can change or remove the moments, and with them the order and any gap."]}}